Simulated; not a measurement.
{"formula": "CsFe2As2", "space_group": "I4/mmm", "property": "relaxed structure and formation energy", "method": {"name": "r²SCAN", "program": "dft", "known_error": "On compounds other than oxides and halides in our tests, it missed measured formation enthalpies by 0.06 eV per atom and volumes by 1.6% on average. Its competing phases and elements may have used one too. Put on one zero, their energies agreed within 0.13 meV per atom in nine of ten, but about one magnetic run in fifty ended in another state."}, "notes": ["A learned potential took the relaxation's first steps, and DFT finished it. No distortion of lower symmetry was looked for, except any that an order of spins or orbitals brings, so the crystal may be unstable against one.", "The hull is built from a list of measured and predicted phases of these elements, in the same method. Most of those were relaxed by a learned potential and then loosely by DFT, which in a few left the potential's cell as it was.", "In our tests the cohesive energies of 22 transition metals missed by 0.4 eV per atom on average, and a compound carries its elements' errors in proportion.", "The formation energy is relative to bcc Cs, ferromagnetic bcc Fe and black As (not its usual form).", "Our list of phases has no other structure of this formula, so none was compared.", "r²SCAN puts the magnetic metals Cr, Fe and Co too low in energy beside many of their compounds, so one that has been made can seem unstable, most of all where that element is among its competing phases. In our tests, the formation energies of CoSb, Co₂P, Zr₂Co, HfCo₂, FeGe, FeSi and Cr₃Si lay about 0.1 to 0.2 eV per atom above measured ones, but those of Pt's alloys with Cr or Fe (CrPt₃, FePt, FePt₃ and Fe₃Pt) lay about as far below.", "Its gap is called direct or indirect in the zone of the magnetic cell, which is 4 times as large as the crystal's primitive cell and folds its bands.", "In square sheets of Fe in tetrahedra, r²SCAN gives moments that are too large, and often a gap. Real crystals with such sheets are mostly metals, with smaller moments or, as in FeSe and LiFeAs, no magnetic order.", "r²SCAN can choose the wrong magnetic order, or give one to a crystal that really has none."], "caution": "Some of these results are doubtful; see the notes after them.", "structure": {"cell": {"a": 3.986, "c": 15.307}, "sites": [["Cs", "2a", 0, 0, 0], ["Fe", "4d", 0, 0.5, 0.25], ["As", "4e", 0, 0, 0.341]], "relaxed_in": "r²SCAN", "before_relaxation": {"source": "a calculated one from the Materials Project", "space_group": "I4/mmm", "cell": {"a": 3.672, "c": 16.013}, "sites": [["Cs", "2a", 0, 0, 0], ["Fe", "4d", 0, 0.5, 0.25], ["As", "4e", 0, 0, 0.3444]]}}, "values": {"formation_energy_eV_per_atom": -0.406, "energy_above_hull_meV_per_atom": 0, "cohesive_energy_eV_per_atom": 3.56, "band_gap_eV": 0.27, "gap_is_direct": false, "least_direct_gap_eV": 0.45, "density_g_per_cm3": 5.39, "volume_Å3_per_atom": 24.32, "magnetic_order": "antiferromagnetic", "kind_of_order_is_decided_in_this_method": true, "net_moment_μB_per_formula_unit": 0.0, "dimensions_of_bonding": 3, "is_polar": false, "nearest_neighbours_Å": {"Fe–As": 2.43, "Cs–As": 3.72}, "neighbours": {"Cs": "8 As at 3.72 Å [CsAs₈ cube]", "Fe": "4 As at 2.43 Å and 4 Fe at 2.82 Å [FeAs₄ tetrahedron]", "As": "4 Fe at 2.43 Å and 4 Cs at 3.72 Å"}, "shortest_distances_of_other_pairs_Å": {"Cs–Cs": 3.99}, "lowest_mixture_of_other_formulas": [{"formula": "Fe14As", "space_group": "P-1", "share_of_atoms": 0.429, "formation_energy_eV_per_atom": -0.029, "structure_is_from": "our own calculations"}, {"formula": "Cs2As3", "space_group": "Fmmm", "share_of_atoms": 0.286, "formation_energy_eV_per_atom": -0.59, "structure_is_from": "the Materials Project"}, {"formula": "Cs3As7", "space_group": "P4_1", "share_of_atoms": 0.286, "formation_energy_eV_per_atom": -0.508, "structure_is_by_analogy": true}], "energy_above_that_mixture_meV_per_atom": -80}, "measured": ["Measurements find no magnetic order, down to 2 K, by magnetic susceptibility, on a single crystal (Wang et al., arXiv:1302.5612, 2013).", "The measured Debye temperature is 275 K, from the low-temperature heat capacity, on a single crystal (Wang et al., arXiv:1302.5612, 2013).", "The measured superconducting critical temperature is 2.25 K, by electrical resistivity, on a single crystal (Wu et al., arXiv:1507.08732, 2015).", "The measured Sommerfeld coefficient is 184.01 mJ/K² per mole of formula units, from 1.9 to 10 K, from the normal-state heat capacity, on a single crystal (Wang et al., arXiv:1302.5612, 2013).", "The measured work function is 1.3 eV, on the (001) face, on a cleaved face, probably with half its Cs layer, at room temperature, by laser-based photoemission, on a single crystal (Pfau et al., arXiv:2002.07924, 2020).", "Measured: band gap 0 eV (122-type iron pnictide, metallic, no gap)."], "notes_on_the_results": {"notes": ["The Cs₃As₇ in the mixture lies 5 meV per atom below a measured form, which is in space group Pbca (COD 7222739).", "In its magnetic order, a distortion strains the crystal by up to 1.6% and shifts atoms by up to 0.06 Å, which is averaged out in the structure that is given."]}, "run_times": {"relaxation_and_ground_state": ["r²SCAN single point, 26 runs: from 7 s (5 atoms, 72 k-points, spin-polarised) to 23 s (5 atoms, 800 k-points, spin-polarised) on 4 vCPUs (AMD EPYC), summing to 5.9 min.", "r²SCAN single point, 16 runs (spin-polarised): from 7 s (10 atoms, 256 k-points, light settings) to 21 s (20 atoms, 96 k-points) on 16 vCPUs (AMD EPYC), summing to 3.3 min.", "r²SCAN relaxation, 10 runs (spin-polarised): from 8 s (5 atoms, 400 k-points, 8 steps) to 53 s (20 atoms, 96 k-points, 8 steps) on 16 vCPUs, summing to 3.2 min.", "r²SCAN relaxation, 4 runs (10 atoms, spin-polarised): from 33 s (160 k-points, 2 steps) to 66 s (200 k-points, 6 steps) on 16 vCPUs (AMD EPYC), summing to 2.9 min.", "r²SCAN single point (10 atoms, 200 k-points, spin-polarised, light settings): 21 s on 4 vCPUs (AMD EPYC).", "r²SCAN single point (20 atoms, 144 k-points, spin-polarised, light settings): 2.4 min on 16 vCPUs (AMD EPYC).", "r²SCAN single point with band energies, 4 runs (20 atoms, 96 k-points, spin-polarised): from 22 s (bands at 6 k-points) to 57 s (bands at 110 k-points) on 16 vCPUs, summing to 2.5 min.", "Together these used 4.2 vCPU-hours."]}}